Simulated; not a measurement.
{"formula": "TlCr(SeO4)2", "space_group": "P-3", "property": "relaxed structure and formation energy", "method": {"name": "r²SCAN", "program": "our DFT code", "known_error": "On oxides and halides in our tests, it missed measured formation enthalpies by 0.07 eV per atom and volumes by 1% on average. Its competing phases and elements may have used any of our builds. Put on one zero, their energies agreed within 0.13 meV per atom in nine of ten, but about one magnetic run in fifty ended in another state."}, "notes": ["A learned potential took the relaxation's first steps, and DFT finished it. No distortion of lower symmetry was looked for, except any that an order of spins or orbitals brings, so the crystal may be unstable against one.", "The values with spin–orbit coupling rest on a further run, with no atom moved and the spins started along c. All the others leave it out. In our tests on six compounds, our DFT code and VASP differed by 0.01 eV per atom on average in the coupling's effect on the formation energy.", "The hull is built from a list of measured and predicted phases of these elements, in the same method. Most of those were relaxed by a learned potential and then loosely by DFT, which in a few left the potential's cell as it was.", "In our tests the cohesive energies of 22 transition metals missed by 0.4 eV per atom on average, and a compound carries its elements' errors in proportion.", "Without spin–orbit coupling, which lowers free atoms of Tl, Pb, Bi and Po, the cohesive energy is too high.", "A label such as O1 counts that element's sites, in the structure's order.", "Its gap is called direct or indirect in the zone of the magnetic cell, which is twice as large as the crystal's primitive cell and folds its bands.", "r²SCAN can choose the wrong magnetic order, or give one to a crystal that really has none."], "caution": "Some of these results are doubtful; see the notes after them.", "values": {"formation_energy_eV_per_atom": -1.118, "energy_above_hull_meV_per_atom": 8, "cohesive_energy_eV_per_atom": 3.9, "band_gap_eV": 2.81, "gap_is_direct": false, "least_direct_gap_eV": 2.82, "density_g_per_cm3": 4.99, "volume_Å3_per_atom": 15.05, "magnetic_order": "antiferromagnetic", "kind_of_order_is_decided_in_this_method": false, "net_moment_μB_per_formula_unit": 0.0, "formation_energy_with_spin_orbit_eV_per_atom": -1.1, "band_gap_with_spin_orbit_eV": 2.8, "dimensions_of_bonding": 3, "is_polar": false, "nearest_neighbours_Å": {"Se–O": 1.62, "Cr–O": 1.97, "Tl–O": 3.0}, "neighbours": {"Tl": "12 O (6 at 3.00 and 6 at 3.46 Å)", "Cr": "6 O at 1.97 Å [CrO₆ octahedron]", "Se": "4 O (1 at 1.62 and 3 at 1.66 Å) [SeO₄ tetrahedron]", "O1": "1 Se at 1.62 Å and 3 Tl at 3.00 Å", "O2": "1 Se at 1.66 Å, 1 Cr at 1.97 Å (Se–O–Cr 133°) and 1 Tl at 3.46 Å"}, "shortest_distances_of_other_pairs_Å": {"Tl–Se": 3.83}, "lowest_mixture_of_other_formulas": [{"formula": "Tl2(SeO3)2(SeO4)", "space_group": "P2_1/c", "share_of_atoms": 0.5, "formation_energy_eV_per_atom": -0.768, "structure_is_by_analogy": true}, {"formula": "Cr(SeO3)2", "space_group": "P2_1/c", "share_of_atoms": 0.3, "formation_energy_eV_per_atom": -1.22, "structure_is_by_analogy": true}, {"formula": "TlCr3O8", "space_group": "C2/m", "share_of_atoms": 0.2, "formation_energy_eV_per_atom": -1.878, "structure_is_from": "the Materials Project"}], "energy_above_that_mixture_meV_per_atom": 8}, "structure": {"cell": {"a": 4.945, "c": 8.528}, "sites": [["Tl", "1a", 0, 0, 0], ["Cr", "1b", 0, 0, 0.5], ["Se", "2d", "1/3", "2/3", 0.2998], ["O", "2d", "1/3", "2/3", 0.1097], ["O", "6g", 0.0323, 0.3342, 0.3616]], "relaxed_in": "r²SCAN", "before_relaxation": {"source": "a calculated one, made by putting other elements into a structure from the Materials Project or the Crystallography Open Database and relaxing it with the learned potential PET-OMat", "space_group": "P-3", "cell": {"a": 5.032, "c": 8.996}, "sites": [["Tl", "1a", 0, 0, 0], ["Cr", "1b", 0, 0, 0.5], ["Se", "2d", "1/3", "2/3", 0.3055], ["O", "2d", "1/3", "2/3", 0.1218], ["O", "6g", 0.0325, 0.3336, 0.3645]]}}, "notes_on_the_results": {"notes": ["The lowest orders that were compared lie within 1 meV per magnetic atom of each other, so in this method the crystal would order only below about 10 K, if at all, unless other pairs of spins couple more strongly.", "Through its 12 O, Tl shares faces with 2 Cr, and edges with 6 Tl and 6 Se. Through its 6 O, Cr shares faces with 2 Tl, and corners with 6 Se. Through its 4 O, Se shares edges with 3 Tl, and corners with 3 Cr.", "The formation energy is relative to hcp Tl, antiferromagnetic bcc Cr, trigonal Se and O₂ molecules.", "Another structure of this formula, one from Alexandria in space group C2/m, lies 5 meV per atom above the crystal, which counts as a tie, and has nearly the same volume.", "The magnetic order is undecided, since the lowest states are too close to rank with confidence.", "Without a U, the gap in r²SCAN of a compound with moments on an open d shell can be several times too narrow."]}, "run_times": {"relaxation_and_ground_state": ["Our DFT code, r²SCAN single point, 5 runs: from 7 s (12 atoms, 75 k-points, light settings) to 13 s (24 atoms, 36 k-points, spin-polarised, light settings) on 4 vCPUs (Intel Xeon), summing to 49 s.", "Our DFT code, r²SCAN single point, 2 runs (24 atoms, 36 k-points, spin-polarised, light settings): 7 to 12 s each on 16 vCPUs.", "Our DFT code, r²SCAN relaxation, 4 runs (spin-polarised): from 8 s (12 atoms, 75 k-points, 8 steps) to 27 s (24 atoms, 144 k-points, 2 steps) on 16 vCPUs, summing to 58 s.", "Our DFT code, r²SCAN single point with band energies, 4 runs (24 atoms, spin-polarised): from 16 s (16 k-points, bands at 12 k-points) to 98 s (144 k-points, bands at 147 k-points) on 16 vCPUs (Intel Xeon), summing to 3.4 min.", "Our DFT code, r²SCAN+SOC single point with band energies (24 atoms, 16 k-points, bands at 12 k-points): 19 s on 16 vCPUs (AMD EPYC).", "Together these used 83 vCPU-minutes."]}}